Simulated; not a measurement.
{"series": "Hf0.5Zr0.5O2 with n Te on cation sites, in a cell of 32 formula units, stress-free", "what_changes": "the number n", "about": "These values are gathered from the members' own records, and the series may have further members that aren't given here. A pair of members is compared in the methods that have both. The methods disagree on it if two put it in opposite orders, each by more than any stated margin, and it's otherwise too close to tell if one is within that margin. Signs are counted likewise. A percentage is null where the mean size is within the margin. Agreement between methods doesn't show that they're right.", "quantities": [{"quantity": "the monoclinic (P2₁/c) phase's energy over the polar phase's, in meV per formula unit", "methods_and_checks": ["DFT, from structures that the learned potential PET-MAD proposed. Each semilocal functional has its own relaxations, and any other method is a single point on those of r²SCAN+rVV10. The nearest checks against measurements follow, for r²SCAN+rVV10. The tetragonal phase's energy over the monoclinic's at 0 K, against the heats of that change in hot HfO2 and ZrO2: 28% too high on 2 values (mark 30%); the change is 98% off. This missed our marks. Whether the dopants with which one lab found a high remanent polarisation (Y, La, Sr, Ba, Nd, Sm and Er) favour polar over monoclinic HfO2, at 6.25%, more than those with a low one (Al, Ga, In, Mg, Co and Ni): 42 of 42 pairs go the right way. This met our marks. The order within either group wasn't tested. Which way HfO2's phases move with more Y, Sr, Ba, Mg or Ce, against experiment: 5 of 6 go the right way. This met our marks. The wrong one is Mg's."], "members": [{"member": "n = 0 (Hf16Zr16O64)", "r²SCAN+rVV10": -38.9, "r²SCAN": -55.7, "PBEsol": -56.4, "LDA": -44.2, "HSE06": -65.6}, {"member": "n = 1 (Zr16Hf15TeO64)", "r²SCAN+rVV10": -39.4, "r²SCAN": -56.9, "PBEsol": -57.1, "LDA": -44.8, "HSE06": -68.6}, {"member": "n = 2 (Hf15Zr15Te2O64)", "r²SCAN+rVV10": -38.7, "r²SCAN": -56.6, "PBEsol": -56.7, "LDA": -44.3, "HSE06": -70.1}, {"member": "n = 4 (Hf14Zr14Te4O64)", "r²SCAN+rVV10": -34.9, "r²SCAN": -54.0, "PBEsol": -54.9, "LDA": -42.5, "HSE06": -70.1}], "agreement": {"margin": 2.0, "all methods": {"on_each_member's_sign": {"agree": 4, "disagree": 0}, "on_each_pair's_order": {"agree": 0, "disagree": 1, "too_close_to_tell": 5}}, "r²SCAN against r²SCAN+rVV10": {"on_each_member's_sign": {"agree": 4, "disagree": 0}, "on_each_pair's_order": {"agree": 2, "disagree": 0, "too_close_to_tell": 4}, "mean_difference": -17.8, "mean_absolute_difference_as_percent_of_the_mean_size": 46.9, "mean_absolute_difference_in_changes_between_members_as_percent_of_their_mean_size": 53.3}, "PBEsol against r²SCAN+rVV10": {"on_each_member's_sign": {"agree": 4, "disagree": 0}, "on_each_pair's_order": {"agree": 1, "disagree": 0, "too_close_to_tell": 5}, "mean_difference": -18.3, "mean_absolute_difference_as_percent_of_the_mean_size": 48.2, "mean_absolute_difference_in_changes_between_members_as_percent_of_their_mean_size": 56.9}, "LDA against r²SCAN+rVV10": {"on_each_member's_sign": {"agree": 4, "disagree": 0}, "on_each_pair's_order": {"agree": 1, "disagree": 0, "too_close_to_tell": 5}, "mean_difference": -5.97, "mean_absolute_difference_as_percent_of_the_mean_size": 15.7, "mean_absolute_difference_in_changes_between_members_as_percent_of_their_mean_size": 51.8}, "HSE06 against r²SCAN+rVV10": {"on_each_member's_sign": {"agree": 4, "disagree": 0}, "on_each_pair's_order": {"agree": 0, "disagree": 1, "too_close_to_tell": 5}, "mean_difference": -30.6, "mean_absolute_difference_as_percent_of_the_mean_size": 80.6, "mean_absolute_difference_in_changes_between_members_as_percent_of_their_mean_size": 202.2}}}, {"quantity": "the tetragonal (P4₂/nmc) phase's energy over the polar phase's, in meV per formula unit", "methods_and_checks": ["DFT, from structures that the learned potential PET-MAD proposed. Each semilocal functional has its own relaxations, and any other method is a single point on those of r²SCAN+rVV10. The nearest checks against measurements follow, for r²SCAN+rVV10. The tetragonal phase's energy over the monoclinic's at 0 K, against the heats of that change in hot HfO2 and ZrO2: 28% too high on 2 values (mark 30%); the change is 98% off. This missed our marks. Whether the dopants with which one lab found a high remanent polarisation (Y, La, Sr, Ba, Nd, Sm and Er) favour polar over monoclinic HfO2, at 6.25%, more than those with a low one (Al, Ga, In, Mg, Co and Ni): 42 of 42 pairs go the right way. This met our marks. The order within either group wasn't tested. Which way HfO2's phases move with more Y, Sr, Ba, Mg or Ce, against experiment: 5 of 6 go the right way. This met our marks. The wrong one is Mg's."], "members": [{"member": "n = 0 (Hf16Zr16O64)", "r²SCAN+rVV10": 53.9, "r²SCAN": 56.4, "PBEsol": 50.5, "LDA": 39.2, "HSE06": 54.2}, {"member": "n = 1 (Zr16Hf15TeO64)", "r²SCAN+rVV10": 61.6, "r²SCAN": 62.7, "PBEsol": 56.5, "LDA": 45.4, "HSE06": 61.0}, {"member": "n = 2 (Hf15Zr15Te2O64)", "r²SCAN+rVV10": 69.3, "r²SCAN": 68.1, "PBEsol": 63.1, "LDA": 54.2, "HSE06": 66.7}, {"member": "n = 4 (Hf14Zr14Te4O64)", "note": "Its own record lists a doubt. The cell that is listed as tetragonal is so only on average. It has distorted with the cell's own period, and only 39% of the Hf and Zr that could have eight bonds keep them. An undistorted tetragonal phase would lie higher.", "r²SCAN+rVV10": 61.4, "r²SCAN": 53.8, "PBEsol": 55.9, "LDA": 52.2, "HSE06": 56.5}], "agreement": {"margin": 2.0, "all methods": {"on_each_member's_sign": {"agree": 4, "disagree": 0}, "on_each_pair's_order": {"agree": 3, "disagree": 2, "too_close_to_tell": 1}}, "r²SCAN against r²SCAN+rVV10": {"on_each_member's_sign": {"agree": 4, "disagree": 0}, "on_each_pair's_order": {"agree": 4, "disagree": 1, "too_close_to_tell": 1}, "mean_difference": -1.3, "mean_absolute_difference_as_percent_of_the_mean_size": 5.0, "mean_absolute_difference_in_changes_between_members_as_percent_of_their_mean_size": 70.3}, "PBEsol against r²SCAN+rVV10": {"on_each_member's_sign": {"agree": 4, "disagree": 0}, "on_each_pair's_order": {"agree": 5, "disagree": 0, "too_close_to_tell": 1}, "mean_difference": -5.05, "mean_absolute_difference_as_percent_of_the_mean_size": 8.2, "mean_absolute_difference_in_changes_between_members_as_percent_of_their_mean_size": 19.0}, "LDA against r²SCAN+rVV10": {"on_each_member's_sign": {"agree": 4, "disagree": 0}, "on_each_pair's_order": {"agree": 4, "disagree": 0, "too_close_to_tell": 2}, "mean_difference": -13.8, "mean_absolute_difference_as_percent_of_the_mean_size": 22.4, "mean_absolute_difference_in_changes_between_members_as_percent_of_their_mean_size": 46.1}, "HSE06 against r²SCAN+rVV10": {"on_each_member's_sign": {"agree": 4, "disagree": 0}, "on_each_pair's_order": {"agree": 5, "disagree": 0, "too_close_to_tell": 1}, "mean_difference": -1.95, "mean_absolute_difference_as_percent_of_the_mean_size": 3.4, "mean_absolute_difference_in_changes_between_members_as_percent_of_their_mean_size": 37.9}}}, {"quantity": "the polar phase's gap, in eV", "methods_and_checks": ["DFT, from structures that the learned potential PET-MAD proposed. Each semilocal functional has its own relaxations, and any other method is a single point on those of r²SCAN+rVV10. The gap counts a defect's level. The nearest checks against measurements follow. The HSE06 gap, against a film of Hf0.5Zr0.5O2: 6% too high on 1 value (mark 10%). This met our marks."], "members": [{"member": "n = 0 (Hf16Zr16O64)", "r²SCAN+rVV10": 4.58, "r²SCAN": 4.58, "PBEsol": 4.03, "LDA": 4.05, "HSE06": 5.72}, {"member": "n = 1 (Zr16Hf15TeO64)", "r²SCAN+rVV10": 3.65, "r²SCAN": 3.69, "PBEsol": 3.27, "LDA": 3.24, "HSE06": 4.55}, {"member": "n = 2 (Hf15Zr15Te2O64)", "r²SCAN+rVV10": 3.64, "r²SCAN": 3.68, "PBEsol": 3.25, "LDA": 3.21, "HSE06": 4.55}, {"member": "n = 4 (Hf14Zr14Te4O64)", "r²SCAN+rVV10": 3.4, "r²SCAN": 3.44, "PBEsol": 3.04, "LDA": 2.99, "HSE06": 4.26}], "agreement": {"margin": 0.03, "all methods": {"on_each_member's_sign": {"agree": 4, "disagree": 0}, "on_each_pair's_order": {"agree": 5, "disagree": 0, "too_close_to_tell": 1}}, "r²SCAN against r²SCAN+rVV10": {"on_each_member's_sign": {"agree": 4, "disagree": 0}, "on_each_pair's_order": {"agree": 5, "disagree": 0, "too_close_to_tell": 1}, "mean_difference": 0.03, "mean_absolute_difference_as_percent_of_the_mean_size": 0.8, "mean_absolute_difference_in_changes_between_members_as_percent_of_their_mean_size": 3.4}, "PBEsol against r²SCAN+rVV10": {"on_each_member's_sign": {"agree": 4, "disagree": 0}, "on_each_pair's_order": {"agree": 5, "disagree": 0, "too_close_to_tell": 1}, "mean_difference": -0.42, "mean_absolute_difference_as_percent_of_the_mean_size": 11.0, "mean_absolute_difference_in_changes_between_members_as_percent_of_their_mean_size": 16.3}, "LDA against r²SCAN+rVV10": {"on_each_member's_sign": {"agree": 4, "disagree": 0}, "on_each_pair's_order": {"agree": 5, "disagree": 0, "too_close_to_tell": 1}, "mean_difference": -0.445, "mean_absolute_difference_as_percent_of_the_mean_size": 11.7, "mean_absolute_difference_in_changes_between_members_as_percent_of_their_mean_size": 10.7}, "HSE06 against r²SCAN+rVV10": {"on_each_member's_sign": {"agree": 4, "disagree": 0}, "on_each_pair's_order": {"agree": 5, "disagree": 0, "too_close_to_tell": 1}, "mean_difference": 0.952, "mean_absolute_difference_as_percent_of_the_mean_size": 25.0, "mean_absolute_difference_in_changes_between_members_as_percent_of_their_mean_size": 23.9}}}, {"quantity": "the barrier to uniform reversal by the tetragonal structure, in meV per formula unit", "methods_and_checks": ["DFT, from structures that the learned potential PET-MAD proposed. Each semilocal functional has its own relaxations, and any other method is a single point on those of r²SCAN+rVV10. A barrier is its top over the starting state, so it leaves out the larger climb from any lower structure on the way. Barriers have no measured values. The nearest checks against measurements follow, for r²SCAN+rVV10. The steepest slope of a uniform reversal's energy against its polarisation, on the route where it's least, against the coercive fields along c of (111) HfO2 films with Ce, Y or Zr: 7.7 times as large on 5 values (mark 50%). This missed our marks. Films switch by nuclei and moving walls."], "members": [{"member": "n = 0 (Hf16Zr16O64)", "r²SCAN+rVV10": 62.2, "r²SCAN": 61.1, "PBEsol": 59.2, "LDA": 56.9, "HSE06": 59.4}, {"member": "n = 1 (Zr16Hf15TeO64)", "r²SCAN+rVV10": 70.0, "r²SCAN": 66.9, "PBEsol": 65.6, "LDA": 61.2, "HSE06": 65.4}, {"member": "n = 2 (Hf15Zr15Te2O64)", "r²SCAN+rVV10": 78.8, "r²SCAN": 76.0, "PBEsol": 71.8, "LDA": 68.8, "HSE06": 73.8}, {"member": "n = 4 (Hf14Zr14Te4O64)", "r²SCAN+rVV10": 78.1, "r²SCAN": 72.7, "PBEsol": 73.8, "LDA": 74.9, "HSE06": 68.6}], "agreement": {"margin": 2.0, "all methods": {"on_each_member's_sign": {"agree": 4, "disagree": 0}, "on_each_pair's_order": {"agree": 5, "disagree": 1}}, "r²SCAN against r²SCAN+rVV10": {"on_each_member's_sign": {"agree": 4, "disagree": 0}, "on_each_pair's_order": {"agree": 5, "disagree": 0, "too_close_to_tell": 1}, "mean_difference": -3.1, "mean_absolute_difference_as_percent_of_the_mean_size": 4.3, "mean_absolute_difference_in_changes_between_members_as_percent_of_their_mean_size": 22.8}, "PBEsol against r²SCAN+rVV10": {"on_each_member's_sign": {"agree": 4, "disagree": 0}, "on_each_pair's_order": {"agree": 5, "disagree": 0, "too_close_to_tell": 1}, "mean_difference": -4.68, "mean_absolute_difference_as_percent_of_the_mean_size": 6.5, "mean_absolute_difference_in_changes_between_members_as_percent_of_their_mean_size": 20.9}, "LDA against r²SCAN+rVV10": {"on_each_member's_sign": {"agree": 4, "disagree": 0}, "on_each_pair's_order": {"agree": 5, "disagree": 0, "too_close_to_tell": 1}, "mean_difference": -6.82, "mean_absolute_difference_as_percent_of_the_mean_size": 9.4, "mean_absolute_difference_in_changes_between_members_as_percent_of_their_mean_size": 41.3}, "HSE06 against r²SCAN+rVV10": {"on_each_member's_sign": {"agree": 4, "disagree": 0}, "on_each_pair's_order": {"agree": 5, "disagree": 0, "too_close_to_tell": 1}, "mean_difference": -5.47, "mean_absolute_difference_as_percent_of_the_mean_size": 7.6, "mean_absolute_difference_in_changes_between_members_as_percent_of_their_mean_size": 35.4}}}, {"quantity": "the barrier to uniform reversal across the cation planes, in meV per formula unit", "methods_and_checks": ["DFT, from structures that the learned potential PET-MAD proposed. Each semilocal functional has its own relaxations, and any other method is a single point on those of r²SCAN+rVV10. A barrier is its top over the starting state, so it leaves out the larger climb from any lower structure on the way. Barriers have no measured values. The nearest checks against measurements follow, for r²SCAN+rVV10. The steepest slope of a uniform reversal's energy against its polarisation, on the route where it's least, against the coercive fields along c of (111) HfO2 films with Ce, Y or Zr: 7.7 times as large on 5 values (mark 50%). This missed our marks. Films switch by nuclei and moving walls."], "members": [{"member": "n = 0 (Hf16Zr16O64)", "r²SCAN+rVV10": 148.2, "r²SCAN": 161.8, "PBEsol": 152.4, "LDA": 148.3, "HSE06": 181.5}, {"member": "n = 1 (Zr16Hf15TeO64)", "r²SCAN+rVV10": 153.8, "r²SCAN": 165.3, "PBEsol": 155.8, "LDA": 153.4, "HSE06": 184.0}, {"member": "n = 2 (Hf15Zr15Te2O64)", "r²SCAN+rVV10": 158.4, "r²SCAN": 168.2, "PBEsol": 159.3, "LDA": 158.4, "HSE06": 185.6}, {"member": "n = 4 (Hf14Zr14Te4O64)", "r²SCAN+rVV10": 168.8, "r²SCAN": 173.4, "PBEsol": 163.4, "LDA": 166.2, "HSE06": 185.2}], "agreement": {"margin": 2.0, "all methods": {"on_each_member's_sign": {"agree": 4, "disagree": 0}, "on_each_pair's_order": {"agree": 3, "disagree": 0, "too_close_to_tell": 3}}, "r²SCAN against r²SCAN+rVV10": {"on_each_member's_sign": {"agree": 4, "disagree": 0}, "on_each_pair's_order": {"agree": 6, "disagree": 0}, "mean_difference": 9.88, "mean_absolute_difference_as_percent_of_the_mean_size": 6.3, "mean_absolute_difference_in_changes_between_members_as_percent_of_their_mean_size": 43.2}, "PBEsol against r²SCAN+rVV10": {"on_each_member's_sign": {"agree": 4, "disagree": 0}, "on_each_pair's_order": {"agree": 6, "disagree": 0}, "mean_difference": 0.425, "mean_absolute_difference_as_percent_of_the_mean_size": 2.0, "mean_absolute_difference_in_changes_between_members_as_percent_of_their_mean_size": 45.0}, "LDA against r²SCAN+rVV10": {"on_each_member's_sign": {"agree": 4, "disagree": 0}, "on_each_pair's_order": {"agree": 6, "disagree": 0}, "mean_difference": -0.725, "mean_absolute_difference_as_percent_of_the_mean_size": 0.5, "mean_absolute_difference_in_changes_between_members_as_percent_of_their_mean_size": 12.8}, "HSE06 against r²SCAN+rVV10": {"on_each_member's_sign": {"agree": 4, "disagree": 0}, "on_each_pair's_order": {"agree": 3, "disagree": 0, "too_close_to_tell": 3}, "mean_difference": 26.8, "mean_absolute_difference_as_percent_of_the_mean_size": 17.0, "mean_absolute_difference_in_changes_between_members_as_percent_of_their_mean_size": 80.9}}}, {"quantity": "the barrier on the lowest free path found, in meV per formula unit", "methods_and_checks": ["DFT, from structures that the learned potential PET-MAD proposed. Each semilocal functional has its own relaxations, and any other method is a single point on those of r²SCAN+rVV10. A barrier is its top over the starting state, so it leaves out the larger climb from any lower structure on the way. On a free path the rows of atoms needn't reverse in step, so its barrier depends on the cell's size. The main method is r²SCAN+rVV10. The other methods have only the saddle that is highest in the main one. Barriers have no measured values. The nearest checks against measurements follow, for r²SCAN+rVV10. The steepest slope of a uniform reversal's energy against its polarisation, on the route where it's least, against the coercive fields along c of (111) HfO2 films with Ce, Y or Zr: 7.7 times as large on 5 values (mark 50%). This missed our marks. Films switch by nuclei and moving walls."], "members": [{"member": "n = 0 (Hf16Zr16O64)", "r²SCAN+rVV10": 56.8, "r²SCAN": 61.4, "PBEsol": 56.3, "LDA": 55.9}, {"member": "n = 1 (Zr16Hf15TeO64)", "r²SCAN+rVV10": 58.1, "r²SCAN": 62.4, "PBEsol": 56.7, "LDA": 56.3}, {"member": "n = 2 (Hf15Zr15Te2O64)", "r²SCAN+rVV10": 51.8, "r²SCAN": 54.6, "PBEsol": 50.8, "LDA": 51.6}, {"member": "n = 4 (Hf14Zr14Te4O64)", "r²SCAN+rVV10": 59.2, "r²SCAN": 57.6, "PBEsol": 54.4, "LDA": 58.2, "HSE06": 58.8}]}, {"quantity": "the polarisation that reverses by the tetragonal structure, in μC/cm²", "methods_and_checks": ["DFT, from structures that the learned potential PET-MAD proposed. Each semilocal functional has its own relaxations, and any other method is a single point on those of r²SCAN+rVV10. The nearest checks against measurements follow, for r²SCAN+rVV10. The polarisation by the tetragonal route, against spontaneous ones inferred from Y-doped HfO2 films: 12% off on 3 values (mark 20%). This met our marks. That polarisation, against √3 times the remanent one of (111) HfO2 films with Ce, Y or Zr: 2.1 times as large on 5 values (mark 20%); the changes are 46% off; 2 of 2 go the right way. This missed our marks. A remanent value counts only the part of a film that is polar and switches."], "members": [{"member": "n = 0 (Hf16Zr16O64)", "r²SCAN+rVV10": 53.8, "r²SCAN": 52.0, "PBEsol": 54.5, "LDA": 56.7}, {"member": "n = 1 (Zr16Hf15TeO64)", "r²SCAN+rVV10": 51.9, "r²SCAN": 49.9, "PBEsol": 52.5, "LDA": 54.7}, {"member": "n = 2 (Hf15Zr15Te2O64)", "r²SCAN+rVV10": 49.9, "r²SCAN": 48.0, "PBEsol": 50.6, "LDA": 52.7}, {"member": "n = 4 (Hf14Zr14Te4O64)", "r²SCAN+rVV10": 43.9, "r²SCAN": 42.1, "PBEsol": 45.2, "LDA": 47.3}], "agreement": {"margin": 0.3, "all methods": {"on_each_member's_sign": {"agree": 4, "disagree": 0}, "on_each_pair's_order": {"agree": 6, "disagree": 0}}, "r²SCAN against r²SCAN+rVV10": {"on_each_member's_sign": {"agree": 4, "disagree": 0}, "on_each_pair's_order": {"agree": 6, "disagree": 0}, "mean_difference": -1.87, "mean_absolute_difference_as_percent_of_the_mean_size": 3.8, "mean_absolute_difference_in_changes_between_members_as_percent_of_their_mean_size": 2.2}, "PBEsol against r²SCAN+rVV10": {"on_each_member's_sign": {"agree": 4, "disagree": 0}, "on_each_pair's_order": {"agree": 6, "disagree": 0}, "mean_difference": 0.825, "mean_absolute_difference_as_percent_of_the_mean_size": 1.7, "mean_absolute_difference_in_changes_between_members_as_percent_of_their_mean_size": 6.6}, "LDA against r²SCAN+rVV10": {"on_each_member's_sign": {"agree": 4, "disagree": 0}, "on_each_pair's_order": {"agree": 6, "disagree": 0}, "mean_difference": 2.98, "mean_absolute_difference_as_percent_of_the_mean_size": 6.0, "mean_absolute_difference_in_changes_between_members_as_percent_of_their_mean_size": 6.0}}}, {"quantity": "the polarisation that reverses across the cation planes, in μC/cm²", "methods_and_checks": ["DFT, from structures that the learned potential PET-MAD proposed. Each semilocal functional has its own relaxations, and any other method is a single point on those of r²SCAN+rVV10. The nearest checks against measurements follow, for r²SCAN+rVV10. The polarisation by the tetragonal route, against spontaneous ones inferred from Y-doped HfO2 films: 12% off on 3 values (mark 20%). This met our marks. That polarisation, against √3 times the remanent one of (111) HfO2 films with Ce, Y or Zr: 2.1 times as large on 5 values (mark 20%); the changes are 46% off; 2 of 2 go the right way. This missed our marks. A remanent value counts only the part of a film that is polar and switches."], "members": [{"member": "n = 0 (Hf16Zr16O64)", "r²SCAN+rVV10": 67.3, "PBEsol": 67.0, "LDA": 66.7}, {"member": "n = 1 (Zr16Hf15TeO64)", "r²SCAN+rVV10": 68.8, "r²SCAN": 70.1, "LDA": 68.3}, {"member": "n = 2 (Hf15Zr15Te2O64)", "r²SCAN+rVV10": 70.6, "r²SCAN": 71.8, "PBEsol": 70.2, "LDA": 70.0}, {"member": "n = 4 (Hf14Zr14Te4O64)", "r²SCAN+rVV10": 75.0, "r²SCAN": 76.1, "PBEsol": 74.2, "LDA": 74.1}]}]}